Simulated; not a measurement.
{"formula": "Y4Al2O9", "space_group": "P2_1/c", "property": "point defect", "of": {"defect": "Er on Y's site", "site": ["Y", "4e", 0.2764, 0.0941, 0.8051]}, "method": {"name": "r²SCAN supercell at one k-point, searched from several starting structures in PBEsol, corrected for its size, and set against HSE06's band edges, with the 4f electrons of Er held in the core, as many as Er³⁺ has", "program": "VASP 6.6.1, with our DFT code for the band edges and the permittivity, and pydefect 0.10.1 for the correction", "known_error": "This sort of defect wasn't checked systematically, but donors' levels deeper than 0.1 eV were 0.4 eV from measured ones on average, and anion vacancies' 0.6 eV; any level at which the 4f shell of Er gains or loses an electron is missing, and so is any charge that needs one; formation energies were 0.5 eV off for Schottky and Frenkel pairs, nearly all in halides, and a like calculation of neutral oxygen vacancies was 0.8 eV off."}, "notes": ["The 4f electrons of Er are held in the core, so any band edge, level or trapping that they would bring is left out.", "O₂ is taken as no richer than at 1000 K and 1 bar, and all else is at 0 K.", "An electron that might trap itself beside it wasn't sought. Only the nearest neighbours are listed, so longer bonds may be left out. HSE06 often makes so wide a gap too narrow, by a few tenths of an eV or, in the widest, by over 2 eV, so levels may lie further from one edge or both than is given, and one just inside the true gap may be missed. The edges' error also passes into the formation energies of charged states, and of those with a shallow or localised carrier.", "The remaining notes are on the crystal's structure and ground state.", "The gap in r²SCAN is typically 20 to 30% too narrow, by our tests."], "caution": "Some of these results are doubtful; see the notes after them.", "structure": {"cell": {"a": 7.347, "b": 10.415, "c": 11.135, "beta": 108.35}, "sites": [["Y", "4e", 0.0852, 0.117, 0.4117], ["Y", "4e", 0.2321, 0.6118, 0.7131], ["Y", "4e", 0.2764, 0.0941, 0.8051], ["Y", "4e", 0.4092, 0.6326, 0.0587], ["Al", "4e", 0.0883, 0.6801, 0.3842], ["Al", "4e", 0.4551, 0.1748, 0.1243], ["O", "4e", 0.0258, 0.5244, 0.3293], ["O", "4e", 0.0332, 0.2286, 0.7477], ["O", "4e", 0.1134, 0.7366, 0.5366], ["O", "4e", 0.1891, 0.0033, 0.6064], ["O", "4e", 0.3185, 0.7228, 0.3824], ["O", "4e", 0.3218, 0.2366, 0.9779], ["O", "4e", 0.3334, 0.0002, 0.3911], ["O", "4e", 0.4329, 0.0104, 0.1414], ["O", "4e", 0.4759, 0.2418, 0.7659]], "relaxed_in": "r²SCAN", "starting_structure": "a calculated one from the Materials Project"}, "values": {"host_band_gap_eV": 6.13, "stable_charges": [0], "transition_levels": [], "formation_energy_with_fermi_level_at_valence_band_top_eV": {"0": 0.12}, "formation_energy_with_fermi_level_in_mid_gap_eV": 0.12, "growth_for_these_energies": {"favours_the_defect": "most", "chemical_potentials_from_elements_at_0_K_eV": {"Er": -8.28, "Y": -8.03}, "in_equilibrium_with": ["the phases into which the crystal would decompose, in its place", "solid Y₂O₃ from the Materials Project", "solid ErAlO₃ from the Materials Project"]}}, "ground_state": {"method": "r²SCAN", "program": "our DFT code", "energy_above_hull_meV_per_atom": 22, "magnetic_order": "none"}, "notes_on_the_results": {"notes": ["Charges from +2 to −2 were calculated, in a supercell of 120 atoms whose images lie 11.2 Å apart. There, at one mean-value k-point, away from Γ, VASP relaxed 17 defect structures with PBEsol, and then, with r²SCAN, the best at each charge that the defect held. A relaxation stops, often at its first step in the second functional, once it is predicted to gain under 4 meV more in the first or 8 meV in the second, and that gain is counted. One that runs out of steps may have up to 50 meV left. The size correction (after Kumagai and Oba) uses a static permittivity of 12.4 to 14.3 by axis. Of three sites it is on the one that is lowest at a charge of 0, by 0.02 and 0.02 eV in PBEsol. Its other charges were started only there, and on another site its levels may differ. Of the four sites that Y has, only three were calculated.", "Aligned by the mean electrostatic potential, HSE06's valence-band top lies 0.77 eV below r²SCAN's, and its conduction-band bottom 0.21 eV above r²SCAN's, whose gap is 5.14 eV with the supercell's settings. Unless it is said below, a deep level stays put while those edges move, so its depth changes by that edge's shift.", "At a charge of 0, it has 6 O at 2.18 to 2.35 Å, where Y had 6 O at 2.20 to 2.37 Å. At a charge of +1 the defect has the localised hole. 76% of its orbital is on one O, with 8% on another O nearby. The first O's bond to Al, of 1.74 Å, lengthens by 0.04 Å, its 2 bonds to Y, of 2.26 to 2.55 Å, lengthen by between 0.13 and 0.50 Å, and its bond to Er, of 2.35 Å, lengthens by 0.15 Å. The O moves 0.32 Å relative to those neighbours.", "These energies put the crystal 22 meV per atom above its competing phases of other formulas, which is within the functional's error, so it is taken as level with them, which narrows the chemical potentials' range or fixes them.", "The following capture's numbers are only for information, and aren't settled, since the energy of one of its two charges isn't. At a charge of +1 the defect can capture an electron from the conduction-band bottom, which frees 5.11 eV. The atoms then move, by 4.1 amu^½ Å in mass-weighted distance, and give 1.47 eV to phonons, so the emission peaks at 3.64 eV. Of that relaxation, 0.35 eV is the correction for the cell's size, mostly for the ions' polarisation beyond it. The motion and its forces are only those within the cell. By the forces that set off that motion, the phonons' mean energy is 54 meV, and so the Huang–Rhys factor is 27. That makes the band 0.67 eV wide at half its height in the cold, and 0.75 eV at 300 K. The two states' parabolas cross 2.2 eV up, which is the classical barrier to capture without light. Any error in HSE06's gap passes into these energies.", "A hole traps itself beside it by 1.01 eV, and in the perfect crystal by 0.97 eV, so the defect hardly binds it, and the energy and levels at a charge of +1 aren't counted.", "These numbers aren't settled, and are only for information. With the Fermi level at the valence-band top, the formation energy came out at 0.06 eV at a charge of +2 and −0.89 eV at +1. A localised carrier's energy is from an orbital of the distorted cell without it, and moves with its band edge from r²SCAN to HSE06. Counted from the valence-band top, the runs put the level (+1/0) at 1.01 eV.", "Another form of this crystal is 2 meV per atom lower, so this one may be unstable to a distortion that this supercell can't hold."]}, "run_times": {"this_property": ["Our DFT code, r²SCAN single point (60 atoms, 12 k-points): 17 s on 16 vCPUs (AMD EPYC).", "Our DFT code, HSE06 single point with band energies (60 atoms, 6 k-points, bands at 1 k-point): 2.3 min on 32 vCPUs (AMD EPYC).", "Our DFT code, r²SCAN single point with band energies (60 atoms, 36 k-points, bands at 4 k-points): 21 s on 16 vCPUs (AMD EPYC).", "Our DFT code, r²SCAN DFPT Γ-point phonons, permittivity and Born charges with their ground state (60 atoms, 12 k-points, further k-points of its own for the field's response): 6.9 min on 16 vCPUs (AMD EPYC).", "pydefect, finite-size charge corrections, 22 runs: 2 to 8 s each on 4 vCPUs, summing to 78 s.", "Its runs, timed or not, include those on the perfect crystal, and any on an element, but not those behind its hull of competing phases."]}}